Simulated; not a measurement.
{"formula": "Sr2Ca6Ir", "space_group": "Fm-3m", "property": "electric field gradients and quadrupole couplings", "method": {"name": "r²SCAN", "program": "dft", "known_error": "In our tests on 74 crystals, 83 quadrupole couplings of various elements lay typically 10% from the measured ones, and within 25% four times in five, though small ones can be far off."}, "notes": ["The gradients are for atoms at rest. Vzz is the tensor's principal value of largest size. A coupling is the size of eQVzz/h, for the isotope's tabulated quadrupole moment Q (Stone, IAEA, INDC(NDS)-0833, 2021).", "Spin–orbit coupling is left out, which can move the gradients at and beside Ir. In our tests it moved some heavy elements' by next to nothing, and Bi's in Bi₂Se₃ by over half."], "caution": "The crystal's structure or ground state is in some doubt; see the notes after the results.", "structure": {"cell": {"a": 11.437}, "sites": [["Sr", "8c", 0.25, 0.25, 0.25], ["Ca", "24e", 0.2421, 0, 0], ["Ir", "4a", 0, 0, 0]], "relaxed_in": "r²SCAN", "starting_structure": "a calculated one from the Alexandria database"}, "values": {"sites": {"Sr": {"Vzz_1e21_V_per_m2": 0.0}, "Ca": {"Vzz_1e21_V_per_m2": -2.32, "asymmetry": 0.0, "Vzz_axis": "along ⟨100⟩ (towards a neighbouring Ir)", "isotope": "43Ca", "quadrupole_coupling_size_MHz": 2.29, "highest_NQR_line_MHz": 0.49}, "Ir": {"Vzz_1e21_V_per_m2": 0.0}}}, "ground_state": {"method": "r²SCAN", "program": "dft", "energy_above_hull_meV_per_atom": 17, "magnetic_order": "none", "kind_of_order_is_decided_in_this_method": false}, "notes_on_the_results": {"notes": ["Among the atoms of Ca, Vzz lies along 3 different directions.", "The remaining notes are on the crystal's structure and ground state.", "The magnetic order is undecided, since the runs disagree on how the lowest states rank."]}, "run_times": {"this_property": ["r²SCAN single point with electric field gradients, 2 runs (9 atoms): 13 s (8×8×8 k-mesh) and 19 s (10×10×10 k-mesh) on 4 vCPUs (AMD EPYC)."]}}